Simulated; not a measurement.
{"formula": "CsKWF6", "space_group": "P-31c", "property": "band gap", "method": {"name": "HSE06, without phonons or spin–orbit coupling", "program": "dft", "known_error": "In our one test on a magnet of a 4d or 5d metal HSE06's gap was about 2 eV wider than the measured one, and in 44 magnetic insulators of 3d metals it missed by 0.7 eV on average."}, "notes": ["Spin–orbit coupling, which is left out, may change this gap.", "An atomic sphere holds only a third to three quarters of a 4d or 5d ion's spin.", "The remaining notes are on the crystal's structure and ground state.", "The gap in r²SCAN+U may be too narrow, but a U on Mo or W can also open a gap in a crystal that is really a metal.", "The magnetic orders were compared without spin–orbit coupling, which is strong on W, and can change which is lowest.", "r²SCAN+U can choose the wrong magnetic order, or give one to a crystal that really has none."], "caution": "The crystal's structure or ground state is in some doubt; see the notes after the results.", "structure": {"cell": {"a": 6.354, "c": 11.736}, "sites": [["Cs", "2b", 0, 0, 0], ["K", "2c", "1/3", "2/3", 0.25], ["W", "2d", "2/3", "1/3", 0.25], ["F", "12i", 0.0767, 0.4152, 0.6519]], "relaxed_in": "r²SCAN+U (U = 3 eV on W)", "starting_structure": "a calculated one from the Alexandria database"}, "values": {"band_gap_eV": 2.1, "gap_type": "direct", "valence_top_at": "Γ", "conduction_bottom_at": "Γ", "least_direct_gap_eV": 2.1, "band_gap_with_spin_orbit_eV": null, "sizes_of_the_largest_moments_within_atomic_spheres_μB": {"W": 0.96}}, "ground_state": {"method": "r²SCAN+U", "program": "dft", "energy_above_hull_meV_per_atom": 36, "band_gap_eV": 2.32, "band_gap_with_spin_orbit_eV": 2.24, "magnetic_order": "ferromagnetic", "kind_of_order_is_decided_in_this_method": false}, "notes_on_the_results": {"notes": ["Both edges belong to the majority spin.", "HSE06 with spin–orbit coupling isn't set up here for magnets. The change that the coupling makes in r²SCAN+U would leave a gap of 2.02 eV, but what it does to this partly filled shell there needn't hold in HSE06.", "The remaining notes are on the crystal's structure and ground state.", "The lowest calculated mixture of competing phases rests on the fitted energy of W, with which that metal's compounds are usually off by 0.1 eV for each of its atoms, and seldom by over 0.3. Alloys and other metal-rich compounds of W are left out in r²SCAN+U, and one of them might lower the mixture.", "The magnetic order is undecided, since the lowest states are too close to rank with confidence.", "The gap depends on the order: in r²SCAN+U and on the same k-points, another state, with opposed spins and no net moment, has a gap that is 0.05 eV wider."]}, "run_times": {"this_property": ["HSE06 single point with band energies (18 atoms, 32 k-points, bands at 1 k-point, spin-polarised): 58 s on 16 vCPUs (Intel Xeon).", "HSE06 single point with band energies (18 atoms, 32 k-points, bands at 1 k-point, spin-polarised): 51 s on 32 vCPUs (Intel Xeon).", "PBEsol+U single point, 2 runs (18 atoms, 12 k-points, spin-polarised): 10 to 13 s each on 4 vCPUs (Intel Xeon).", "PBEsol+U search for the lowest filling of the orbitals (18 atoms, 12 k-points, spin-polarised, light settings): 95 s on 4 vCPUs (Intel Xeon).", "Together these used 51 vCPU-minutes."]}}